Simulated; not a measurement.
{"formula": "Ba2SnTe2S2", "space_group": "P2_1/m", "property": "dielectric response", "method": {"name": "r²SCAN perturbation theory for the field, and r²SCAN+rVV10 finite displacements for the vibrations, at 0 K", "program": "dft", "known_error": "In our tests against measurements, in r²SCAN, electronic permittivities of main-group and closed-shell compounds were typically 4% too high (65 crystals), and static ones under 20 were 4% off (85, mostly measured at room temperature)."}, "notes": ["In our tests on crystals that have gaps under 1.5 eV and no Pb or Bi, the electronic permittivity was up to 40% off.", "The indices and the reflectance, at normal incidence, hold well below the gap and above the vibrations, and the polarisability is by Clausius and Mossotti's relation. A single permittivity is a mean over directions, and the single index and the reflectance follow from the mean electronic permittivity. The principal indices are listed lowest first, and the birefringence is their spread.", "Tensors have x along a and y in the plane of a and b, and a Born tensor is that of the atom at its site's listed position, with a row for each direction of the field. An element's sites are numbered in the structure's order.", "The listed frequencies are harmonic, at Γ and transverse, with each degenerate set given once. Stability away from Γ wasn't calculated.", "The values leave out spin–orbit coupling.", "The remaining notes are on the crystal's structure and ground state.", "Without spin–orbit coupling, a narrow gap in r²SCAN+rVV10 of a compound of Sb, Te, Hg or Tl can be too wide as well as too narrow."], "caution": "Some of these results are doubtful; see the notes after them.", "values": {"static_permittivity": 12.8, "electronic_permittivity": 6.15, "ionic_permittivity": 6.62, "refractive_index": 2.48, "principal_refractive_indices": [2.389, 2.391, 2.651], "birefringence": 0.263, "reflectance_below_the_gap": 0.181, "electronic_polarisability_Å3_per_formula_unit": 35.1, "static_permittivity_tensor": [[11.6, 0, 0.4], [0, 14.7, 0], [0.4, 0, 12.0]], "electronic_permittivity_tensor": [[5.8, 0, -0.32], [0, 5.71, 0], [-0.32, 0, 6.95]], "born_charges_e": [{"site": "Ba1", "mean": 2.88, "tensor": [[2.61, 0, 0.38], [0, 2.72, 0], [0.13, 0, 3.32]]}, {"site": "Ba2", "mean": 2.56, "tensor": [[2.85, 0, -0.34], [0, 2.66, 0], [-0.06, 0, 2.17]]}, {"site": "Sn", "mean": 2.59, "tensor": [[2.45, 0, -0.16], [0, 2.26, 0], [-0.04, 0, 3.07]]}, {"site": "Te1", "mean": -1.88, "tensor": [[-1.56, 0, -0.29], [0, -1.53, 0], [-0.71, 0, -2.55]]}, {"site": "Te2", "mean": -1.9, "tensor": [[-2.29, 0, 0.38], [0, -1.51, 0], [0.67, 0, -1.89]]}, {"site": "S", "mean": -2.13, "tensor": [[-2.03, -0.02, 0.02], [0.16, -2.3, 0.05], [0.01, -0.04, -2.06]]}], "infrared_active_frequencies_cm-1": [39, 50, 56, 64, 66, 73, 83, 87, 90, 112, 154, 163, 170, 182, 217, 224, 326, 353], "permittivity_that_each_adds": [1.06, 1.13, 0.09, 0.01, 0.25, 0.92, 0.11, 0.5, 0.3, 0.33, 0.48, 0.05, 0.01, 0.5, 0.35, 0.32, 0.17, 0.05], "other_optical_frequencies_cm-1": [44, 45, 54, 57, 59, 64, 68, 68, 72, 81, 86, 91, 103, 156, 167, 173, 201, 213, 219, 327, 351], "highest_polar_longitudinal_frequency_cm-1": 359}, "structure": {"cell": {"a": 7.555, "b": 7.127, "c": 9.043, "beta": 107.29}, "sites": [["Ba", "2e", 0.1939, 0.25, 0.0459], ["Ba", "2e", 0.2152, 0.25, 0.5581], ["Sn", "2e", 0.7649, 0.25, 0.6876], ["Te", "2e", 0.5903, 0.25, 0.3791], ["Te", "2e", 0.6083, 0.25, 0.921], ["S", "4f", 0.0124, 0.0034, 0.2582]], "relaxed_in": "r²SCAN+rVV10", "starting_structure": "a guess, made by putting other elements into another crystal's structure, and relaxing or resizing it with learned potentials"}, "ground_state": {"method": "r²SCAN+rVV10", "program": "dft", "energy_above_hull_meV_per_atom": 0, "magnetic_order": "none"}, "notes_on_the_results": {"notes": ["The least direct gap is only 1.30 eV in r²SCAN+rVV10, whose gaps are usually too narrow, so the electronic permittivity and the figures that grow with it may be too large. In our tests r²SCAN's ε∞ was 7% above measurement in GaAs, but 29% in Cu₂O, whose band edge has d states.", "Of the 6.62 that the ions add to the mean permittivity, 1.13 comes from the vibration at 50 cm⁻¹ (kinetic energy 70% Te and 25% Ba), 1.06 from that at 39 cm⁻¹ (76% Te and 20% Ba) and 0.92 from that at 73 cm⁻¹ (68% Te and 27% Ba). The polar vibrations' mean frequency, weighted by what each adds and taken over inverse squares, is 64 cm⁻¹.", "The lowest optical vibration's kinetic energy is 76% Te and 20% Ba, and the highest one's 86% S and 13% Sn.", "The structure's symmetry forbids piezoelectricity."]}, "run_times": {"this_property": ["r²SCAN+rVV10 finite-difference Γ-point phonons with their ground state (14 atoms, 60 k-points): 3.1 min on 16 vCPUs (AMD EPYC).", "r²SCAN DFPT permittivity and Born charges with their ground state (14 atoms, 60 k-points, further k-points of its own for the field's response): 1.7 min on 16 vCPUs (AMD EPYC).", "Together these used 78 vCPU-minutes."]}}